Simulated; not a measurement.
{"formula": "LaRu2", "space_group": "Fd-3m", "property": "electric field gradients and quadrupole couplings", "method": {"name": "r²SCAN", "program": "dft", "known_error": "In our tests on 74 crystals, none a known magnet or with a U, 83 quadrupole couplings lay typically 10% from the measured ones, but small ones can be far off, and in four salts with nearly degenerate d orbitals Fe's Mössbauer splittings were mostly 1.6 to 3 times too large."}, "notes": ["The gradients are for atoms at rest. Vzz is the tensor's principal value of largest size. A coupling is the size of eQVzz/h, for the isotope's tabulated quadrupole moment Q (Stone, IAEA, INDC(NDS)-0833, 2021).", "The remaining notes are on the crystal's structure and ground state.", "A real form can lie above another if it is made at high pressure or temperature. DFT can also misrank two forms, as r²SCAN puts rutile above anatase, and hcp Co above bcc."], "caution": "Some of these results are doubtful; see the notes after them.", "values": {"sites": {"La": {"Vzz_1e21_V_per_m2": -2.87, "asymmetry": 0.0, "isotope": "139La", "quadrupole_coupling_size_MHz": 14.3, "highest_NQR_line_MHz": 3.06}, "Ru": {"Vzz_1e21_V_per_m2": -4.8, "asymmetry": 0.26, "Vzz_axis": "along ⟨111⟩", "isotope": "101Ru", "quadrupole_coupling_size_MHz": 53.4, "highest_NQR_line_MHz": 15.8}}}, "structure": {"origin_choice": 2, "cell": {"a": 7.69}, "sites": [["La", "8a", 0.125, 0.125, 0.125], ["Ru", "16d", 0.5, 0.5, 0.5]], "relaxed_in": "r²SCAN", "starting_structure": "a measured one from the Crystallography Open Database"}, "ground_state": {"method": "r²SCAN", "program": "dft", "energy_above_hull_meV_per_atom": 62, "magnetic_order": "antiferromagnetic", "kind_of_order_is_decided_in_this_method": false}, "notes_on_the_results": {"notes": ["At Ru, a coarser mesh of k-points changes the gradient by 7%.", "By Löwdin's projections, Ru's d orbitals hold 7.27 electrons, and dxy + dx²−y² − (dxz + dyz)/2 − dz² is +0.26, with z along the axis of Vzz. These counts move charge from anions to cations, so they compare only between sites with like neighbours, and to about 0.03 electron. A positive imbalance makes Vzz more positive, but uneven p orbitals, which aren't counted, often outweigh it.", "At La, a coarser mesh of k-points may change the gradient by up to a quarter, or by 0.04 × 10²¹ V/m² where it is small.", "The gradients are those of the magnetic state, whose order, uneven filling of the orbitals or slight distortion can give a site a gradient or an asymmetry that the structure's symmetry forbids. Where it makes a site's atoms differ, the largest is given. Vzz runs from −4.80 to −3.86 at Ru. An NQR line leaves out the hyperfine field of that order, which would split it.", "The remaining notes are on the crystal's structure and ground state.", "Another structure of this formula, one built by analogy with a form of LaOs₂, in space group P6_3/mmc, lies 25 meV per atom below the crystal.", "The magnetic order is undecided, since the lowest states are too close to rank with confidence. DFT often gives a metal weak moments that the real one lacks, so this one's may not be real.", "In its magnetic order, a distortion strains the crystal by up to 2.2%, which is averaged out in the structure that is given.", "The ground state leaves out spin–orbit coupling, which is strong on Ru, and can change or remove the moments, and with them the order and any gap."]}, "run_times": {"this_property": ["r²SCAN single point with electric field gradients, 2 runs (12 atoms, spin-polarised): 26 s (500 k-points) and 30 s (864 k-points) on 16 vCPUs (AMD EPYC).", "r²SCAN single point (12 atoms, 512 k-points, spin-polarised): 28 s on 16 vCPUs (AMD EPYC).", "Together these used 22 vCPU-minutes."]}}